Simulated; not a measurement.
{"formula": "SrLaCoO4", "space_group": "I4mm", "property": "surface energy and band edges", "of": {"face": "(1 0 1)", "terminations": ["O, with Sr at 0.73 Å beneath it as cut", "CoO, with O at 0.60 Å and La at 1.31 Å beneath it as cut"]}, "method": {"name": "r²SCAN+U (U = 2.3 eV on Co) on a slab", "program": "dft"}, "notes": ["The slab's two sides differ, so its energy and stress are their means, and any pair of numbers is in the order of the terminations.", "With a U, the d or f electrons at a face may have several states, and no other was sought.", "The slab is bare and stoichiometric. A learned potential (PET-OMat) chose its cut.", "The remaining notes are on the crystal's structure and ground state.", "In a compound of low-spin Fe, Co or Ni without moments, the gap in r²SCAN+U can be too wide as well as too narrow."], "caution": "Some of these results are doubtful; see the notes after them.", "values": {"mean_surface_energy_J_per_m2": null, "ionisation_energy_eV": null, "electron_affinity_eV": null}, "structure": {"cell": {"a": 3.801, "c": 12.308}, "sites": [["Sr", "2a", 0, 0, 0], ["La", "2a", 0, 0, 0.2797], ["Co", "2a", 0, 0, 0.6352], ["O", "2a", 0, 0, 0.4755], ["O", "2a", 0, 0, 0.7988], ["O", "4b", 0, 0.5, 0.1455]], "relaxed_in": "r²SCAN+U (U = 2.3 eV on Co)", "starting_structure": "a calculated one from the Materials Project", "slab": {"atoms": 42, "thickness_A": 21.8, "surface_cell": {"a": 3.8, "b": 6.72, "gamma": 106.4}}}, "ground_state": {"method": "r²SCAN+U", "program": "dft", "energy_above_hull_meV_per_atom": 6, "magnetic_order": "none"}, "notes_on_the_results": {"notes": ["As cut, the slab has an electric field inside, from a polar cut or from charge that passes between its sides, and it wasn't relaxed. Another termination of this face needn't have one. Such a field tilts a slab's levels, and makes its energy depend on its thickness. So its figures are unreliable, and none is given as a value.", "The cut breaks 12.3 La–O (2.52 to 2.70 Å), 12.3 Sr–O (2.61 to 2.70 Å) and 8.2 Co–O (1.90 to 2.01 Å) bonds per nm², for the two new faces together.", "The remaining notes are on the crystal's structure and ground state.", "The crystal lies 6 meV per atom above another structure of this formula, one from our own calculations in space group C2/m."], "on_the_method": {"known_error": "None applies, since it gives no value."}}, "run_times": {"this_property": ["The learned potential PET-OMat, first guess at the structure, which DFT may not use (7 atoms): 12 s on 4 vCPUs (AMD EPYC).", "The learned potential PET-OMat, screening and relaxations of candidate slabs, 5 runs (at most 128 atoms): from 45 s (1 face) to 5.8 min (13 faces) on 16 vCPUs (AMD EPYC), summing to 11 min.", "r²SCAN+U single point, 16 runs: from 14 s (7 atoms, 144 k-points) to 4.3 min (7 atoms, 2,673 k-points) on 4 vCPUs (Intel Xeon), summing to 22 min.", "r²SCAN+U single point, 22 runs: from 23 s (42 atoms, 18 k-points, cell with vacuum) to 12 min (112 atoms, 54 k-points, cell with vacuum) on 16 vCPUs, summing to 64 min.", "r²SCAN+U relaxation in a fixed cell, 8 runs (cell with vacuum): from 22 s (42 atoms, 9 k-points, 5 steps) to 9.0 min (112 atoms, 12 k-points, 8 steps) on 16 vCPUs, summing to 30 min.", "r²SCAN+U single point with band energies, 3 runs (cell with vacuum): from 56 s (42 atoms, 12 k-points, bands at 29 k-points) to 27 min (112 atoms, 54 k-points, bands at 17 k-points) on 16 vCPUs, summing to 33 min.", "r²SCAN+U single point with band energies, 2 runs (7 atoms, bands at 1 k-point): 8 s (72 k-points) and 9 s (147 k-points) on 4 vCPUs (Intel Xeon).", "HSE06 single point with band energies (7 atoms, 147 k-points, bands at 4 k-points): 15 s on 16 vCPUs (Intel Xeon).", "HSE06 single point, 3 runs (cell with vacuum): from 67 s (28 atoms, 6 k-points) to 6.8 min (70 atoms, 6 k-points) on 16 vCPUs (Intel Xeon), summing to 14 min.", "Together these used 42 vCPU-hours.", "These runs were for 8 cuts of its faces together."]}}